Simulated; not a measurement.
{"formula": "V6PdSi", "space_group": "Pm-3", "property": "optical response and colour of a metal", "method": {"name": "r²SCAN", "program": "dft", "known_error": "In our tests on 21 metals, its reflectance near 633 nm missed the measured one by 4 percentage points in the median, but by 19 to 28 in copper, TiN and AuAl₂, and in an earlier test by 38 in VN."}, "notes": ["The spectrum is that of independent particles, without local fields or spin–orbit coupling. The free electrons' damping isn't calculated, but taken as 0.1 eV. The transitions between bands are smeared by 0.1 eV, and their lifetimes, which would smooth peaks and dips, are left out.", "A reflectance is a flat surface's at normal incidence, and the colour is that of its mirror reflection in daylight. They and ε are means over polarisations. The film is free-standing and has that mean ε, and the sunlight is AM1.5G. The sphere is far smaller than the wavelength, and a value for a range is a mean over photon energy.", "These are the figures of the magnetic order that is given, and can change much with that order. The plasma energy and colour can be far off if the moments are false.", "The lowest plasmon is taken as the first energy at which ε₁ rises through zero with an ε₂ under 2, or under 5 if that zero is sharp. The strongest peak of energy loss can lie far higher. Over 8 eV ε₁ often grazes zero, so the plasmon can be many eV wide, and another zero could have counted. Its energy hasn't been tested against measurement."], "caution": "The crystal's structure or ground state is in some doubt; see the notes after the results.", "values": {"unscreened_plasma_energy_of_free_electrons_eV": 3.09, "lowest_plasmon_eV": 17.74, "interband_onset_eV": null, "reflectance_percent": {"450 nm": 60, "550 nm": 64, "633 nm": 70, "650 nm": 70}, "permittivity_at_633_nm": {"ε1": -14, "ε2": 33}, "interband_ε2": {"0.5 eV": 82, "0.75 eV": 65, "1 eV": 62, "1.25 eV": 66, "1.5 eV": 54, "2 eV": 31, "3 eV": 18, "5 eV": 9.7}, "plasmonic_quality_−ε1/ε2_at_633_nm": 0.43, "colour_CIELAB": {"L*": 85, "a*": 2, "b*": 5, "C*": 5}, "sunlight_absorbed_by_an_opaque_piece_percent": 33, "daylight_through_a_10_nm_film_percent": 16, "absorption_of_a_small_sphere_in_water_um2_per_um3": {"400 to 700 nm": 11, "700 to 1350 nm": 2.5}, "mean_interband_ε2_from_800_to_2500_nm": 64}, "structure": {"cell": {"a": 4.734}, "sites": [["V", "6f", 0.2546, 0, 0.5], ["Pd", "1a", 0, 0, 0], ["Si", "1b", 0.5, 0.5, 0.5]], "relaxed_in": "r²SCAN", "starting_structure": "a calculated one from the Open Quantum Materials Database"}, "ground_state": {"method": "r²SCAN", "program": "dft", "energy_above_hull_meV_per_atom": 32, "magnetic_order": "ferromagnetic", "kind_of_order_is_decided_in_this_method": false}, "notes_on_the_results": {"notes": ["The mean ε₁ first rises through zero at 0.54 eV, but with an ε₂ of 84 that is too damped to count as a plasmon. The lowest zero that is sharp, or has little loss, is the plasmon at 17.74 eV.", "The mean ε₂ of the transitions between bands is already over 1 at 0.3 eV, the lowest energy that is looked at, so no onset is given. A clear window, in which it stays under 1 just above the plasmon, is looked for only where the plasmon lies under 5 eV.", "The absorption of a small sphere of it in water has no strong, clear peak between 0.5 and 5 eV, but rises to 54 μm² per μm³ by 5 eV. The sphere's plasmon needs ε₁ near −3.5 and a small ε₂.", "The remaining notes are on the crystal's structure and ground state.", "The magnetic order is undecided, since the lowest states are too close to rank with confidence. DFT often gives a metal weak moments that the real one lacks, so this one's may not be real."]}, "run_times": {"this_property": ["r²SCAN single point with independent-particle optics (8 atoms, 864 k-points, 69 empty bands, k·p interpolation between the k-points, spin-polarised): 10 min on 4 vCPUs (AMD EPYC)."]}}